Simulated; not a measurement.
{"formula": "In2TeSe4", "space_group": "I4/m", "property": "surface energy and band edges", "of": {"face": "(1 1 0)", "termination": "half a plane of Te, with Se at 0.72 Å beneath it as cut"}, "method": {"name": "r²SCAN+rVV10 on a slab, with HSE06 for the band edges that are marked so", "program": "dft", "known_error": "In our tests on ten faces, ionisation energies were on average 0.4 eV off in HSE06 and 0.8 in r²SCAN, and up to 1.1 and 1.7 too low (MgO), and seven faces' affinities 0.3 and 0.4 eV off on average, and up to 0.9 and 1.2; the surface energy is untested."}, "notes": ["The cut leaves half of one plane on each side, and a face that ends in a whole plane can have very different values.", "The cut breaks 5.4 Te–Se (2.84 Å) bonds per nm², for the two new faces together.", "The slab is bare and stoichiometric. A learned potential (PET-OMat) chose its cut and starting positions, from which r²SCAN+rVV10 relaxed it, with its middle held. A reconstruction may have been missed.", "The values leave out spin–orbit coupling.", "The remaining notes are on the crystal's structure and ground state.", "The gap in r²SCAN+rVV10 is typically 20 to 30% too narrow, by our tests."], "structure": {"cell": {"a": 7.566, "c": 6.965}, "sites": [["In", "4d", 0, 0.5, 0.25], ["Te", "2a", 0, 0, 0], ["Se", "8h", 0.1891, 0.3236, 0]], "relaxed_in": "r²SCAN+rVV10", "starting_structure": "a calculated one from the Alexandria database", "slab": {"atoms": 56, "thickness_A": 21.4, "surface_cell": {"a": 6.97, "b": 10.7, "gamma": 90.0}}}, "values": {"surface_energy_J_per_m2": 0.36, "ionisation_energy_eV": 5.68, "electron_affinity_eV": 4.06, "ionisation_energy_hse06_eV": 5.96, "electron_affinity_hse06_eV": 3.91, "gap_at_face_eV": 1.62, "tensile_surface_stress_averaged_over_directions_N_per_m": 0.0, "outer_atoms_move_out_from_slab_middle_A": {"Te": -0.42}}, "ground_state": {"method": "r²SCAN+rVV10", "program": "dft", "energy_above_hull_meV_per_atom": 0, "magnetic_order": "none"}, "run_times": {"this_property": ["The learned potential PET-OMat, first guess at the structure, which DFT may not use (7 atoms): 8 s on 4 vCPUs (AMD EPYC).", "The learned potential PET-OMat, screening and relaxations of candidate slabs, 3 runs (at most 128 atoms): from 44 s (1 face) to 4.4 min (13 faces) on 16 vCPUs, summing to 6.5 min.", "r²SCAN+rVV10 relaxation in a fixed cell, 6 runs (cell with vacuum): from 20 s (21 atoms, 9 k-points, 6 steps) to 47 s (56 atoms, 6 k-points, 4 steps) on 16 vCPUs (AMD EPYC), summing to 3.0 min.", "r²SCAN+rVV10 single point, 7 runs (cell with vacuum): from 17 s (28 atoms, 9 k-points) to 30 s (56 atoms, 6 k-points) on 16 vCPUs (AMD EPYC), summing to 2.5 min.", "r²SCAN+rVV10 single point, 5 runs: from 10 s (7 atoms, 63 k-points) to 30 s (28 atoms, 4 k-points, cell with vacuum) on 4 vCPUs (AMD EPYC), summing to 94 s.", "r²SCAN+rVV10 single point with band energies, 3 runs (cell with vacuum): from 34 s (28 atoms, 16 k-points, bands at 20 k-points) to 64 s (56 atoms, 6 k-points, bands at 14 k-points) on 16 vCPUs (AMD EPYC), summing to 2.4 min.", "r²SCAN+rVV10 single point with band energies, 2 runs (7 atoms, bands at 1 k-point): 5 s (45 k-points) and 8 s (32 k-points) on 4 vCPUs (AMD EPYC).", "HSE06 single point with band energies (7 atoms, 45 k-points, bands at 8 k-points): 32 s on 16 vCPUs (AMD EPYC).", "HSE06 single point, 3 runs (4 k-points, cell with vacuum): from 4.2 min (21 atoms) to 37 min (42 atoms) on 16 vCPUs (AMD EPYC), summing to 50 min.", "Together these used 17 vCPU-hours.", "These runs were for 3 cuts of its faces together."]}}